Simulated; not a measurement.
{"formula": "K4Sc3RuO8", "space_group": "R-3m", "property": "effective masses", "method": {"name": "r²SCAN without spin–orbit coupling or phonons, as the bare bands' conductivity masses, averaged over each edge's carriers at 300 K", "program": "The DFT code and BoltzTraP2 26.3.1"}, "notes": ["A carrier's mass is the harmonic mean over directions.", "The distance to the next band is the least at one k-point, among the states within 0.1 eV of the edge.", "The masses are averaged over magnetic domains.", "The moments are held in their order, which a real crystal may have lost at 300 K. Another order, even of nearly the same energy, can halve or double a heavy mass.", "The calculated cell is nearly 8 copies of a smaller one. That folds the bands, so the next band can be the same one, brought from another wavevector.", "The remaining notes are on the crystal's structure and ground state.", "r²SCAN can choose the wrong magnetic order, or give one to a crystal that really has none."], "caution": "Some of these results are doubtful; see the notes after them.", "structure": {"cell": {"a": 6.376, "c": 18.219}, "sites": [["K", "3a", 0, 0, 0], ["K", "9e", 0.5, 0, 0], ["Sc", "9d", 0.5, 0, 0.5], ["Ru", "3b", 0, 0, 0.5], ["O", "6c", 0, 0, 0.2261], ["O", "18h", 0.1667, 0.8333, 0.1067]], "relaxed_in": "r²SCAN", "starting_structure": "a calculated one from the Alexandria database"}, "values": {"electron_mass_mₑ": 38, "electron_masses_by_direction_mₑ": {"in the ab plane": 36, "along c": 42}, "electron_density_of_states_mass_mₑ": 12, "effective_density_of_conduction_states_at_300_K_per_cm3": 1.1e+21, "distance_to_the_next_conduction_band_of_its_spin_eV": 1.18, "hole_mass_mₑ": 5.5, "hole_masses_by_direction_mₑ": {"in the ab plane": 4.0, "along c": 29}, "hole_density_of_states_mass_mₑ": 6.2, "effective_density_of_valence_states_at_300_K_per_cm3": 3.9e+20, "distance_to_the_next_valence_band_of_its_spin_eV": 0.09}, "ground_state": {"method": "r²SCAN", "program": "dft", "energy_above_hull_meV_per_atom": 45, "magnetic_order": "antiferromagnetic"}, "notes_on_the_results": {"notes": ["The gap of these bands, 0.63 eV, is well under HSE06's, 2.19, so their edges may be other states than the real ones, or have other shapes.", "The remaining notes are on the crystal's structure and ground state.", "A distortion to a lower symmetry strains the crystal by up to 0.4% and shifts atoms by up to 0.05 Å, which is averaged out in the structure that is given.", "Without a U, the gap in r²SCAN of a compound with moments on an open d shell can be several times too narrow.", "The ground state leaves out spin–orbit coupling, which is strong on Ru, and can change or remove the moments, and with them the order and any gap."], "on_the_method": {"known_error": "We have no test on magnets or on bands as narrow as its electrons' and holes', whose masses depend strongly on the functional, and whose real carriers often hop as small polarons."}}, "run_times": {"this_property": ["r²SCAN single point with band energies, 4 runs (32 atoms, 96 k-points, spin-polarised): from 1.9 min (bands at 71 k-points) to 3.4 min (bands at 320 k-points) on 16 vCPUs (Intel Xeon), summing to 12 min.", "BoltzTraP2, band interpolation and Boltzmann transport (32 atoms, 8 bands, 339 irreducible k-points): 4 s on 4 vCPUs (Intel Xeon).", "Together these used 3.2 vCPU-hours."]}}